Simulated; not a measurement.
{"formula": "Ru2ZrAl", "space_group": "Fm-3m", "property": "Bader charges", "method": {"name": "r²SCAN, with Bader's analysis of the density", "program": "our DFT code", "known_error": "In our tests on over 100 crystals, our DFT code's and VASP's mean charges of an element differed by 0.01 e in the median, and by about 0.3 e at most, in perchlorates, where our DFT code's match a calculation with all the electrons."}, "notes": ["A Bader charge is not an oxidation state: in a salt it's usually smaller, and in an alloy it also counts how the atoms share the space.", "Our own script averages the atoms' charges, and gives any maximum of the density on a bond between two like atoms of a non-metal or metalloid to those atoms.", "Electrons between the atoms, as in an electride, count as an atom's unless the density has a maximum there."], "structure": {"cell": {"a": 6.256}, "sites": [["Ru", "8c", 0.25, 0.25, 0.25], ["Zr", "4a", 0, 0, 0], ["Al", "4b", 0.5, 0.5, 0.5]], "relaxed_in": "r²SCAN", "starting_structure": "a calculated one from the Materials Project"}, "values": {"mean_charges_e": {"Ru": -1.6, "Zr": 1.56, "Al": 1.64}, "mean_basin_volumes_Å3": {"Ru": 21.0, "Zr": 12.0, "Al": 7.2}}, "ground_state": {"method": "r²SCAN", "program": "our DFT code", "energy_above_hull_meV_per_atom": 3, "magnetic_order": "none"}, "run_times": {"this_property": ["Our DFT code, r²SCAN single point with Bader charges (4 atoms, 15×15×15 k-mesh): 9 s on 4 vCPUs (AMD EPYC)."]}}